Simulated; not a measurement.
{"material": "amorphous Ti₀.₉Al₀.₁O₁.₁₉N₀.₅₁ on GaN", "family": "amorphous insulators on GaN and silicon carbide", "design": {"channel": "GaN", "host": "Ti", "guest": "Al", "share": 0.1, "nitrogen": 0.3}, "what": "one cell of amorphous Ti₀.₉Al₀.₁O₁.₁₉N₀.₅₁", "formula": "Al4Ti36N20O48", "method": "Quenched from the melt with the learned potential PET-MAD, which also gave the vibrations, and relaxed with its cell in r²SCAN (our DFT code). The gap with vibrations is from one snapshot, so its difference from the gap at rest is noisy. A gap is at Γ. It passes over one filled level for every 20 anions, and up to as many empty ones that are spread over fewer than ten atoms. The optical permittivity is from r²SCAN in VASP.", "check_against_measurements": {"summary": "Barriers for holes were compared with 18 photoemission values from three groups, mostly of simple oxides on GaN. A change of insulator within one group's values was 0.63 eV off, against 1.03 eV for predicting no change, but among the metal oxides alone it was hardly better than predicting no change. Barriers for electrons failed the same check (1.6 eV off, no better than no change), and oxynitrides, the interface's own dipole and the other properties are unchecked.", "properties": {"barrier for holes": {"bar": "missed, with an error in a change of 0.63 eV, where 0.5 was allowed and predicting no change gives 1.03", "least_change_taken_as_resolved": "0.65 eV"}}, "failed": {"barrier for electrons": "an error in a change of 1.63 eV, against a bar of 0.50 and 1.60 for predicting no change"}}, "known_limit": "Against 12 measured cases on GaN and SiC, ten of this method's conduction edges were within about 0.8 eV, as often high as low. MgO's was about 3 eV too low, and that of an oxide of Al and Ti 1.5 eV too high. So a change in the barrier for electrons between insulators was no better than predicting none.", "caveats": ["By our own rule, a cell is partly crystallised if its cations' strongest Bragg peak is over half a perfect crystal's. Glassy ones have 0.15 to 0.4 of it, and some lie between.", "The hybrid's gaps of these glasses can miss those of real films by about 2 eV either way. Silica's is 9.9 eV against a measured 8.9 (Afanas'ev and Stesmans, 2000), and MgO's barriers on GaN are 2.3 eV for holes and 0.1 for electrons, against a measured 1.2 and 2.8 (Supardan and colleagues, 2019)."], "quench_ps": 14.7, "partly_crystallised": false, "gap_ev": {"r2scan": 2.519, "hse06": 3.479, "dielectric_dependent_pbe0": 3.564, "dielectric_dependent_pbe0_with_vibrations": 3.254}, "cations": {"Al": {"anions_around": 4.5, "median_bond_angstrom": 1.816}, "Ti": {"anions_around": 5.333, "median_bond_angstrom": 1.954}}, "largest_force_left_ev_angstrom": 0.037, "structure_from_learned_potential": {"lattice_angstrom": [[11.063, 0.0, 0.0], [0.0, 11.063, 0.0], [0.0, 0.0, 11.063]], "sites_fractional": [["Ti", 0.6314, 0.351, 0.3346], ["O", 0.6499, 0.2912, 0.172], ["O", 0.0228, 0.7718, 0.207], ["Ti", 0.374, 0.2464, 0.3473], ["Ti", 0.4375, 0.2503, 0.8674], ["O", 0.9384, 0.813, 0.4121], ["N", 0.3564, 0.9463, 0.8409], ["Ti", 0.5295, 0.9604, 0.4072], ["O", 0.6215, 0.3753, 0.6544], ["O", 0.8817, 0.9365, 0.8689], ["N", 0.429, 0.2687, 0.1913], ["O", 0.5925, 0.6207, 0.685], ["O", 0.2244, 0.6746, 0.4611], ["N", 0.4593, 0.1127, 0.9779], ["Ti", 0.9892, 0.0583, 0.8926], ["Al", 0.4829, 0.7313, 0.7287], ["Ti", 0.1261, 0.9021, 0.131], ["O", 0.8353, 0.8638, 0.113], ["Ti", 0.5424, 0.4783, 0.7982], ["Ti", 0.5365, 0.1369, 0.1301], ["O", 0.3665, 0.79, 0.6331], ["Ti", 0.0799, 0.7054, 0.8226], ["Ti", 0.2965, 0.0484, 0.9533], ["Ti", 0.4902, 0.2697, 0.6127], ["O", 0.891, 0.2108, 0.2284], ["O", 0.1825, 0.9081, 0.5291], ["O", 0.2811, 0.3895, 0.3558], ["Ti", 0.3859, 0.8523, 0.2082], ["N", 0.013, 0.4654, 0.1289], ["O", 0.0941, 0.596, 0.7033], ["N", 0.1338, 0.3644, 0.6269], ["N", 0.1294, 0.2686, 0.1143], ["Ti", 0.0664, 0.1837, 0.2436], ["Ti", 0.2435, 0.2601, 0.7014], ["N", 0.8501, 0.5499, 0.6229], ["Ti", 0.7623, 0.6484, 0.7348], ["N", 0.5132, 0.9947, 0.2307], ["N", 0.0512, 0.351, 0.3304], ["N", 0.6935, 0.0779, 0.0867], ["Ti", 0.0118, 0.4521, 0.7024], ["Al", 0.9566, 0.16, 0.6254], ["N", 0.1694, 0.6196, 0.9511], ["Al", 0.6562, 0.6128, 0.246], ["Ti", 0.3274, 0.6068, 0.9949], ["Ti", 0.7731, 0.4028, 0.5802], ["Ti", 0.7926, 0.2105, 0.1026], ["O", 0.9256, 0.176, 0.9896], ["Ti", 0.117, 0.6931, 0.3364], ["N", 0.5322, 0.2615, 0.4363], ["N", 0.7799, 0.389, 0.4125], ["Ti", 0.7657, 0.5212, 0.0138], ["Ti", 0.5647, 0.7255, 0.0017], ["Ti", 0.3087, 0.8146, 0.4578], ["O", 0.5662, 0.8902, 0.9964], ["Ti", 0.4938, 0.4087, 0.1135], ["O", 0.9129, 0.7012, 0.8136], ["O", 0.7845, 0.5202, 0.2017], ["O", 0.3188, 0.2419, 0.5446], ["O", 0.3945, 0.7269, 0.0916], ["O", 0.7557, 0.9415, 0.3071], ["N", 0.2356, 0.8339, 0.2845], ["O", 0.6856, 0.0466, 0.797], ["O", 0.0254, 0.4064, 0.8595], ["O", 0.0431, 0.8002, 0.9961], ["N", 0.2138, 0.1647, 0.3433], ["O", 0.0259, 0.0, 0.2225], ["N", 0.5249, 0.3766, 0.9422], ["O", 0.0649, 0.1625, 0.5091], ["O", 0.9661, 0.5852, 0.3855], ["O", 0.8531, 0.044, 0.612], ["Ti", 0.7298, 0.9538, 0.6602], ["N", 0.1739, 0.5953, 0.216], ["O", 0.495, 0.1547, 0.734], ["Ti", 0.9087, 0.4559, 0.3011], ["Ti", 0.2268, 0.066, 0.4939], ["O", 0.2929, 0.9536, 0.1013], ["O", 0.6171, 0.7545, 0.1727], ["O", 0.4614, 0.8048, 0.3704], ["O", 0.7142, 0.507, 0.8451], ["O", 0.573, 0.8591, 0.7525], ["O", 0.6067, 0.5588, 0.0719], ["O", 0.5509, 0.4897, 0.2808], ["O", 0.1295, 0.8507, 0.767], ["O", 0.7791, 0.7812, 0.6234], ["O", 0.0337, 0.1418, 0.7639], ["O", 0.1213, 0.0186, 0.9866], ["Ti", 0.0033, 0.3409, 0.0105], ["Ti", 0.2625, 0.9149, 0.7033], ["O", 0.2395, 0.0811, 0.6687], ["N", 0.3827, 0.0107, 0.4561], ["O", 0.8232, 0.3666, 0.0168], ["N", 0.4536, 0.6339, 0.872], ["Ti", 0.8665, 0.8004, 0.9627], ["O", 0.6268, 0.9817, 0.539], ["Ti", 0.846, 0.6955, 0.4789], ["Ti", 0.1543, 0.3091, 0.4548], ["Ti", 0.1743, 0.4187, 0.207], ["Al", 0.9063, 0.8853, 0.2683], ["N", 0.3999, 0.3664, 0.73], ["O", 0.7113, 0.7242, 0.9175], ["O", 0.8886, 0.6296, 0.0278], ["O", 0.893, 0.3094, 0.6431], ["Ti", 0.5457, 0.9897, 0.8551], ["O", 0.722, 0.6707, 0.3849], ["O", 0.3381, 0.4678, 0.0905], ["Ti", 0.0573, 0.6319, 0.0883], ["Ti", 0.6754, 0.9251, 0.1682], ["O", 0.2704, 0.2101, 0.8702]]}, "structure_after_r2scan": {"lattice_angstrom": [[11.126, -0.253, -0.069], [-0.253, 11.235, 0.138], [-0.069, 0.138, 10.993]], "sites_fractional": [["Ti", 0.6324, 0.3523, 0.3324], ["O", 0.6566, 0.2741, 0.1828], ["O", 0.0192, 0.7657, 0.204], ["Ti", 0.3776, 0.2389, 0.3489], ["Ti", 0.4309, 0.2571, 0.8638], ["O", 0.9427, 0.8069, 0.408], ["N", 0.3629, 0.9406, 0.8406], ["Ti", 0.5213, 0.9754, 0.4004], ["O", 0.6271, 0.3834, 0.6608], ["O", 0.8888, 0.9425, 0.8709], ["N", 0.4339, 0.261, 0.1921], ["O", 0.5905, 0.6246, 0.6908], ["O", 0.2077, 0.661, 0.4674], ["N", 0.4594, 0.1126, 0.9732], ["Ti", 0.992, 0.0643, 0.9018], ["Al", 0.4865, 0.7324, 0.7302], ["Ti", 0.1268, 0.8965, 0.1278], ["O", 0.836, 0.8599, 0.1079], ["Ti", 0.5435, 0.4818, 0.7991], ["Ti", 0.5406, 0.1336, 0.1266], ["O", 0.3673, 0.782, 0.6328], ["Ti", 0.0786, 0.7061, 0.8232], ["Ti", 0.3021, 0.0409, 0.9484], ["Ti", 0.4818, 0.2878, 0.6171], ["O", 0.8929, 0.2004, 0.2373], ["O", 0.2064, 0.9078, 0.5199], ["O", 0.2835, 0.3844, 0.3503], ["Ti", 0.3821, 0.8465, 0.2084], ["N", 0.0062, 0.463, 0.1265], ["O", 0.0909, 0.6013, 0.7044], ["N", 0.1392, 0.3716, 0.6292], ["N", 0.1283, 0.2743, 0.1151], ["Ti", 0.0633, 0.1814, 0.2414], ["Ti", 0.1979, 0.2275, 0.7009], ["N", 0.8447, 0.5554, 0.6204], ["Ti", 0.7633, 0.6506, 0.7338], ["N", 0.521, 0.9892, 0.2232], ["N", 0.0512, 0.3509, 0.3344], ["N", 0.6923, 0.0762, 0.0772], ["Ti", 0.0192, 0.4516, 0.7], ["Al", 0.9515, 0.1659, 0.6308], ["N", 0.1678, 0.6229, 0.9546], ["Al", 0.6599, 0.6086, 0.2375], ["Ti", 0.3259, 0.6076, 0.9959], ["Ti", 0.7737, 0.404, 0.5837], ["Ti", 0.7941, 0.2058, 0.1084], ["O", 0.9287, 0.1733, 0.9973], ["Ti", 0.1013, 0.6848, 0.3377], ["N", 0.5244, 0.2841, 0.4409], ["N", 0.7813, 0.3841, 0.4151], ["Ti", 0.768, 0.5103, 0.0168], ["Ti", 0.5684, 0.7249, 0.0012], ["Ti", 0.2995, 0.7926, 0.4597], ["O", 0.5675, 0.8881, 0.9932], ["Ti", 0.4844, 0.409, 0.115], ["O", 0.9127, 0.7085, 0.8101], ["O", 0.7829, 0.5108, 0.2046], ["O", 0.31, 0.2436, 0.5542], ["O", 0.395, 0.7212, 0.099], ["O", 0.7677, 0.9413, 0.2993], ["N", 0.2343, 0.8235, 0.2844], ["O", 0.6846, 0.0502, 0.7867], ["O", 0.0305, 0.4047, 0.8583], ["O", 0.046, 0.7989, 0.9944], ["N", 0.1975, 0.1669, 0.3502], ["O", 0.0317, 0.9932, 0.217], ["N", 0.5218, 0.3775, 0.9495], ["O", 0.0847, 0.1702, 0.5448], ["O", 0.9588, 0.5808, 0.3907], ["O", 0.8536, 0.0457, 0.6142], ["Ti", 0.7224, 0.9541, 0.6547], ["N", 0.1608, 0.5916, 0.2227], ["O", 0.4931, 0.171, 0.7331], ["Ti", 0.9085, 0.4508, 0.306], ["Ti", 0.2386, 0.0727, 0.4922], ["O", 0.2949, 0.9447, 0.0975], ["O", 0.6188, 0.7524, 0.1735], ["O", 0.4514, 0.8197, 0.3805], ["O", 0.7228, 0.515, 0.8504], ["O", 0.5718, 0.8662, 0.7449], ["O", 0.6142, 0.562, 0.0687], ["O", 0.5524, 0.4858, 0.2723], ["O", 0.1331, 0.8483, 0.7623], ["O", 0.7738, 0.7832, 0.6176], ["O", 0.0403, 0.1547, 0.7683], ["O", 0.1248, 0.0187, 0.9864], ["Ti", 0.0027, 0.3434, 0.0114], ["Ti", 0.2705, 0.905, 0.7016], ["O", 0.2453, 0.0654, 0.6704], ["N", 0.3937, 0.0647, 0.429], ["O", 0.8212, 0.3562, 0.017], ["N", 0.4537, 0.6411, 0.8783], ["Ti", 0.865, 0.7993, 0.9574], ["O", 0.6276, 0.9899, 0.5273], ["Ti", 0.8403, 0.6953, 0.4797], ["Ti", 0.1617, 0.3167, 0.4574], ["Ti", 0.1722, 0.4194, 0.2099], ["Al", 0.9099, 0.8797, 0.2625], ["N", 0.4132, 0.3858, 0.7355], ["O", 0.7103, 0.7383, 0.9082], ["O", 0.8838, 0.6302, 0.0261], ["O", 0.8952, 0.3121, 0.6447], ["Ti", 0.5486, 0.9917, 0.8565], ["O", 0.721, 0.6641, 0.38], ["O", 0.3321, 0.468, 0.0947], ["Ti", 0.0529, 0.6303, 0.0877], ["Ti", 0.6799, 0.923, 0.1649], ["O", 0.2663, 0.2032, 0.8629]]}, "run_times": ["r²SCAN and HSE06 on the channel's crystal in our DFT code (4 atoms): 11 s on 16 vCPUs (Intel Xeon).", "melt, quench and vibrations of the glass with PET-MAD, 6 runs (108 atoms): 963 to 1,600 s each on 4 vCPUs (AMD EPYC, Intel Xeon).", "r²SCAN relaxation of the glass in our DFT code, 6 runs (108 atoms): 218 to 569 s each on 16 vCPUs (Intel Xeon).", "levels of the glass in our DFT code, once with HSE06 and twice with dielectric-dependent PBE0, 6 runs (108 atoms): 482 to 728 s each on 16 vCPUs (Intel Xeon).", "melt and quench of the insulator on the channel with PET-MAD, 10 runs (292 atoms): 790 to 1,456 s each on 16 vCPUs (AMD EPYC, Intel Xeon).", "r²SCAN relaxation of the stack in our DFT code, 10 runs (382 atoms): 451 to 1,203 s each on 16 vCPUs (Intel Xeon)."]}